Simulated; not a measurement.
{"formula": "BiCd4O(BO3)3", "space_group": "Cm", "property": "large polarons", "method": {"name": "r²SCAN, by Fröhlich's model and Feynman's solution of it, from the band masses, the Born charges and the vibrations at Γ", "program": "dft", "known_error": "In our tests on six simple semiconductors and halides, the electrons' coupling lay within 20% of the value that follows from measurements in five (listed by Devreese, arXiv:cond-mat/0004497) and was half of it in CuCl (whose measured phonon we took from memory), and holes, edges of d or f bands and compounds of Pb, Bi or Po weren't tested."}, "notes": ["Spin–orbit coupling is left out. Where an edge is made of the levels of Bi, other than s levels, it can change that carrier's mass severalfold, and the other values change with the mass.", "Masses are in electron masses, at the polar phonons' energy from each band edge, and α is the Fröhlich coupling. The model leaves out short-range forces, which can trap a carrier whatever its α.", "Here k is in the reciprocal vectors of the cell that is given."], "caution": "Some of these results are doubtful; see the notes after them.", "structure": {"cell": {"a": 8.003, "b": 15.795, "c": 3.533, "beta": 99.86}, "sites": [["Bi", "2a", 0.0052, 0, -0.0053], ["Cd", "4b", 0.1482, 0.3854, 0.3417], ["Cd", "4b", 0.272, 0.1814, 0.6478], ["B", "2a", 0.3859, 0, 0.719], ["B", "4b", 0.4583, 0.3012, 0.0948], ["O", "2a", 0.213, 0, 0.5936], ["O", "2a", 0.8183, 0, 0.4242], ["O", "4b", 0.098, 0.1464, 0.0827], ["O", "4b", 0.3008, 0.3229, 0.898], ["O", "4b", 0.4785, 0.2298, 0.3165], ["O", "4b", 0.4696, 0.0763, 0.7789]], "relaxed_in": "r²SCAN", "starting_structure": "a measured one from the Crystallography Open Database"}, "values": {"electron_frohlich_coupling": null, "electron_polaron_binding_meV": null, "electron_polaron_mass_m_e": null, "hole_frohlich_coupling": null, "hole_polaron_binding_meV": null, "hole_polaron_mass_m_e": null, "mean_longitudinal_polar_phonon_meV": null}, "ground_state": {"method": "r²SCAN", "program": "dft", "energy_above_hull_meV_per_atom": 3, "magnetic_order": "none"}, "notes_on_the_results": {"notes": ["A vibration at Γ is imaginary, at 46i cm⁻¹, so the crystal would distort. That vibration's kinetic energy is 61% O and 30% Cd.", "ε∞ is 4.00. What follows is for the undistorted crystal, and leaves out any vibration that stays imaginary with the long wave's own field. By the others, 1/ε∞ − 1/ε₀, as a mean over directions, is 0.195. The longitudinal polar modes that screen most lie between 23 and 161 meV. One mean stands for them only roughly. Of all this, only ε∞ counts as a value.", "Electrons, at Γ: the conductivity mass is 1.0, and α uses ⟨√m⟩² = 1.1. Summed over the polar modes, α is 3.63, and with a mean phonon of 47 meV the length √(ħ/2mω) is 8.8 Å. The polaron is bound by 179 meV, and its mass is 2.6. With the band's anisotropy, the coupling is taken to add to the polaron's mass as α = 4.03 would in a round band. None of these numbers for the electrons counts as a value, since the crystal would distort.", "Holes, at a point near k = (0.74, 0, −0.36): the conductivity mass is 2.9, and α uses ⟨√m⟩² = 3.1. Summed over the polar modes, α is 6.31, and with a mean phonon of 46 meV the length √(ħ/2mω) is 5.2 Å. The polaron is bound by 328 meV, and its mass is 33. The polaron's binding and mass are unsure, since so strongly coupled a carrier may well trap itself and hop, which a large polaron's model doesn't describe. None of these numbers for the holes counts as a value, since the crystal would distort.", "The remaining notes are on the crystal's structure and ground state.", "Without spin–orbit coupling, a wide gap in r²SCAN of an oxide of Bi is typically within about 10% of the measured edge of absorption."]}, "run_times": {"this_property": ["r²SCAN DFPT Γ-point phonons, permittivity and Born charges with their ground state (18 atoms, 48 k-points, further k-points of its own for the field's response): 41 s on 16 vCPUs (AMD EPYC).", "r²SCAN single point with band energies, 2 runs (18 atoms, 48 k-points): 14 s (bands at 105 k-points) and 39 s (bands at 196 k-points) on 16 vCPUs.", "Together these used 25 vCPU-minutes."]}}